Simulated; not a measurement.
{"formula": "ZnRuSbO6", "space_group": "P4_2nm", "property": "lattice thermal conductivity", "of": {"temperature_K": 600}, "method": {"name": "the phonons' Boltzmann equation with three-phonon, four-phonon and isotope scattering but none by spins, and wave-like tunnelling between branches, on forces from r²SCAN", "program": "The DFT code, phono3py 4.13 and FourPhonon 1.3, with our own scripts for the force constants", "known_error": "In our test of r²SCAN near 300 K on 44 crystals that are bonded in three dimensions, it lay typically 13% above single crystals' measured values and 50% above polycrystals', and one in ten was off by a factor of 2. None of those was a metal or a magnet, or held hydrogen."}, "notes": ["The crystal is taken as perfectly ordered, and any mixing of its elements on one kind of site, as in a solid solution, would usually lower the conductivity, and greatly if their masses differ widely.", "The conductivity is a mean over directions, for the perfect lattice as it is at 0 K, whether or not that survives to this temperature.", "The force constants were fitted to the forces in 40 randomly displaced supercells, with Born charges found by perturbation theory with PBEsol+U, on the crystal as relaxed in that, with a U of 3.5 eV on Ru.", "The forces are those of the antiferromagnetic state that was calculated, at 0 K. Heat that the spins carry is left out, and so is their scattering of phonons. That scattering would lower the lattice's part, above all where the spins are disordered. In our test at 300 K, MnF₂, MnO and MnTe, and NiO and Fe₂O₃ with a U, came out at 0.7 to 1.4 times their measured conductivities, but Cr₂O₃ at 3.4 times.", "The strongest bonds set the cubic forces' share, which says little of a loosely held atom.", "The carriers' medians are weighted by the heat that each mode carries, and that of the free path needn't be the product of the other two. These medians follow whichever modes still carry the heat, so more scattering can raise them.", "Branches are counted from the lowest at each wavevector.", "The phonons' mesh has 405 wavevectors, and a listed mode's share of the heat is that of all its equivalent wavevectors together. The modes nearest Γ also stand for the longer waves that the mesh misses, so their shares, and those of the lowest frequencies, depend on the mesh.", "Tunnelling between branches is in the conductivity, and is left out of the shares of the heat and of the medians.", "An element's sites are numbered in the order in which the structure lists them.", "The heat capacity and the diffusivity too are the vibrations' alone.", "Wavevectors q are in the reciprocal axes of the conventional cell.", "The values leave out spin–orbit coupling.", "The remaining notes are on the crystal's structure and ground state.", "The magnetic orders were compared without spin–orbit coupling, which is strong on Ru, and can change which is lowest.", "r²SCAN can choose the wrong magnetic order, or give one to a crystal that really has none."], "caution": "The crystal's structure or ground state is in some doubt; see the notes after the results.", "values": {"conductivity_W_per_m_K": 6.3, "conductivity_by_axis_W_per_m_K": {"a": 6.0, "b": 6.0, "c": 6.7}, "isotopically_pure_conductivity_W_per_m_K": 6.3, "conductivity_in_100_nm_grains_W_per_m_K": 4.7, "conductivity_by_axis_within_one_100_nm_grain_W_per_m_K": {"a": 4.7, "b": 4.7, "c": 4.8}, "frequency_below_which_heat_is_carried_in_100_nm_grains_cm-1": {"50%": 93, "90%": 215}, "percent_of_heat_by_the_lowest_three_branches_in_100_nm_grains": 61, "lattice_thermal_diffusivity_mm2_per_s": 1.8, "isochoric_heat_capacity_MJ_per_m3_K": 3.45, "heat_carriers": {"median_free_path_nm": 24, "median_speed_km_per_s": 3.5, "median_lifetime_ps": 6.0, "percent_of_heat_capacity_that_carries_half_the_heat": 0.85}, "frequency_below_which_heat_is_carried_cm-1": {"50%": 77, "90%": 195}, "percent_of_heat_by_frequency_cm-1": {"0 to 50": 25, "50 to 75": 19, "75 to 100": 24, "100 to 125": 11, "125 to 150": 7, "150 to 175": 4, "175 to 200": 2, "200 to 225": 3, "225 to 250": 1, "over 250": 5}, "percent_of_heat_by_branch": {"1": 33, "2": 20, "3": 17, "4": 5, "5": 4, "6": 2, "7 to 54": 20}, "modes_that_carry_the_most_heat": [{"branch": 3, "at": "q = (1/9, 0, 1/5)", "equivalent_wavevectors": 8, "frequency_cm-1": 75, "speed_km_per_s": 7.0, "lifetime_ps": 7.8, "percent_of_heat": 4.5}, {"branch": 1, "at": "q = (1/9, 0, 0)", "equivalent_wavevectors": 4, "frequency_cm-1": 29, "speed_km_per_s": 3.6, "lifetime_ps": 46, "percent_of_heat": 4.3}, {"branch": 3, "at": "q = (0, 0, 1/5)", "equivalent_wavevectors": 2, "frequency_cm-1": 58, "speed_km_per_s": 7.9, "lifetime_ps": 18, "percent_of_heat": 3.5}, {"branch": 3, "at": "q = (1/9, 0, 0)", "equivalent_wavevectors": 4, "frequency_cm-1": 48, "speed_km_per_s": 5.9, "lifetime_ps": 14, "percent_of_heat": 3.5}, {"branch": 1, "at": "q = (1/9, 0, 1/5)", "equivalent_wavevectors": 8, "frequency_cm-1": 38, "speed_km_per_s": 3.5, "lifetime_ps": 24, "percent_of_heat": 3.4}, {"branch": 1, "at": "q = (2/9, 1/9, 1/5)", "equivalent_wavevectors": 16, "frequency_cm-1": 59, "speed_km_per_s": 3.8, "lifetime_ps": 9.6, "percent_of_heat": 2.4}, {"branch": 2, "at": "q = (1/9, 0, 1/5)", "equivalent_wavevectors": 8, "frequency_cm-1": 48, "speed_km_per_s": 4.5, "lifetime_ps": 9.9, "percent_of_heat": 2.3}, {"branch": 1, "at": "q = (1/9, 1/9, 1/5)", "equivalent_wavevectors": 8, "frequency_cm-1": 37, "speed_km_per_s": 3.1, "lifetime_ps": 22, "percent_of_heat": 2.3}], "heat_capacity_weighted_anharmonic_linewidth_percent_of_frequency": 3.4, "cubic_forces_at_classical_thermal_displacements_percent_of_harmonic": 20, "four_phonon_percent_of_heat_carrying_phonons_scattering": 10, "tunnelling_percent_of_conductivity": 11}, "structure": {"cell": {"a": 4.646, "c": 9.203}, "sites": [["Zn", "2a", 0, 0, 0], ["Ru", "2a", 0, 0, 0.3325], ["Sb", "2a", 0, 0, 0.6696], ["O", "4c", 0.1876, 0.1876, 0.4984], ["O", "4c", 0.1974, 0.1974, 0.176], ["O", "4c", 0.202, 0.202, 0.829]], "relaxed_in": "r²SCAN", "starting_structure": "a calculated one from the Alexandria database"}, "ground_state": {"method": "r²SCAN", "program": "dft", "energy_above_hull_meV_per_atom": 37, "magnetic_order": "antiferromagnetic"}, "notes_on_the_results": {"notes": ["The conductivity would be 11% higher without four-phonon scattering, and 1% higher in the relaxation-time approximation.", "Our own correction for the longest sound waves, which phono3py's mesh samples poorly, gives 13% of the conductivity.", "The grains' walls are taken to scatter every phonon. The conductivity in grains includes 0.70 W/(m K) of tunnelling, which was calculated again with the walls' scattering added to the modes' widths. The values by axis within one grain include tunnelling.", "Tunnelling isn't calculated again for the mean values without four-phonon scattering and with one isotope of each element, but is held at 0.70 W/(m K).", "By the fitted force constants, the lowest optical mode at Γ is 93 cm⁻¹, moving the atoms mostly perpendicular to c, with 100% of its kinetic energy on O (38% on O2 and 37% on O3); and the lowest mode of the waves that double the cell, at Z, is 62 cm⁻¹, moving the atoms mostly perpendicular to c, with 33% of its kinetic energy on Sb, 26% on Ru, 21% on Zn and 20% on O. A mode can be low because its atoms are heavy, so these shares needn't show which atom is held most loosely.", "A separate calculation of its harmonic spectrum, by frozen waves, found no imaginary mode at its own wavevectors.", "The remaining notes are on the crystal's structure and ground state.", "Without a U, the gap in r²SCAN of a compound with moments on an open d shell can be several times too narrow."]}, "run_times": {"this_property": ["Drawing of randomly displaced supercells: 3 s on 4 vCPUs (Intel Xeon).", "r²SCAN single point, 44 runs (spin-polarised): from 35 s (108 atoms, 6 k-points) to 3.8 min (180 atoms, 12 k-points) on 16 vCPUs, summing to 54 min.", "PBEsol+U single point (36 atoms, 32 k-points, spin-polarised): 36 s on 4 vCPUs (Intel Xeon).", "PBEsol+U single point, 2 runs (36 atoms, spin-polarised): 11 s (128 k-points) and 18 s (100 k-points) on 16 vCPUs (AMD EPYC).", "PBEsol+U relaxation (36 atoms, 75 k-points, spin-polarised, 5 steps): 25 s on 16 vCPUs (AMD EPYC).", "PBEsol+U single point with band energies, 3 runs (36 atoms, 100 k-points, spin-polarised): from 21 s (bands at 11 k-points) to 35 s (bands at 35 k-points) on 16 vCPUs (AMD EPYC), summing to 85 s.", "PBEsol+U DFPT permittivity and Born charges with their ground state (36 atoms, 100 k-points, further k-points of its own for the field's response, spin-polarised): 98 s on 16 vCPUs (AMD EPYC).", "phono3py and FourPhonon, phonon Boltzmann transport with three-phonon scattering and randomly sampled four-phonon processes, after a fit of force constants to given forces (18 atoms, 405 three-phonon q-points): 3.3 min on 16 vCPUs (AMD EPYC).", "Together these used 16 vCPU-hours."]}}